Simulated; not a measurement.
{"formula": "Ba5(BO3)3F", "space_group": "Pnma", "property": "relaxed structure and ground state", "method": {"name": "rev-vdW-DF2", "program": "VASP 6.6.1", "in_general": "The crystal is relaxed with density functional theory in VASP, a plane-wave PAW code, using rev-vdW-DF2, a nonlocal van der Waals functional, with spin. DFT starts from a learned potential's guess (PET-MAD or PET-OMat) where that lies near the starting structure, and from the starting structure too where the guess goes far. A few collinear magnetic orders are tried wherever a moment survives, and the relaxation keeps the starting symmetry unless such an order lowers it. All this is at 0 K, for perfectly ordered crystals, without zero-point energy, spin–orbit coupling or a Hubbard U. VASP gives the energies, forces and stresses, and our own optimiser moves the atoms and the cell, with the stress corrected for the finite cutoff."}, "values": {"volume_Å3_per_atom": 16.06, "density_g_per_cm3": 5.07, "formation_energy_eV_per_atom": -3.065, "band_gap_eV": 4.06, "least_direct_gap_eV": 4.06, "magnetic_order": "none"}, "structure": {"cell": {"a": 7.593, "b": 14.784, "c": 10.302}, "sites": [["Ba", "4c", 0.2113, 0.25, 0.0212], ["Ba", "8d", 0.0273, 0.6103, 0.2517], ["Ba", "8d", 0.2426, 0.1195, 0.3739], ["B", "4c", 0.2191, 0.25, 0.6143], ["B", "8d", 0.1987, 0.0401, 0.06], ["O", "4c", 0.0632, 0.25, 0.5447], ["O", "4c", 0.2175, 0.25, 0.7498], ["O", "4c", 0.3794, 0.25, 0.5499], ["O", "8d", 0.0891, 0.0883, 0.1434], ["O", "8d", 0.2178, 0.0377, 0.6045], ["O", "8d", 0.2249, 0.0687, 0.9325], ["F", "4c", 0.3966, 0.25, 0.2356]], "relaxed_in": "rev-vdW-DF2", "starting_structure": "a measured one from the Crystallography Open Database", "before_relaxation": {"space_group": "Pnma", "cell": {"a": 7.608, "b": 14.83, "c": 10.287}, "sites": [["Ba", "4c", 0.2123, 0.25, 0.0207], ["Ba", "8d", 0.0262, 0.6101, 0.2517], ["Ba", "8d", 0.2441, 0.1195, 0.3737], ["B", "4c", 0.2194, 0.25, 0.6147], ["B", "8d", 0.1996, 0.0407, 0.0597], ["O", "4c", 0.0654, 0.25, 0.5461], ["O", "4c", 0.2187, 0.25, 0.7494], ["O", "4c", 0.3794, 0.25, 0.5507], ["O", "8d", 0.0919, 0.0884, 0.1428], ["O", "8d", 0.2193, 0.0373, 0.6052], ["O", "8d", 0.2265, 0.0685, 0.9336], ["F", "4c", 0.3984, 0.25, 0.2351]]}}, "measured": ["Measured at an unlisted temperature: a = 7.608 Å, b = 14.830 Å and c = 10.287 Å (Rashchenko et al., Journal of Applied Crystallography, 2013; COD 2300387). The relaxed volume is 0.4% smaller. In the measured cell, the relaxed fractional coordinates put every atom within 0.03 Å of its measured place."], "notes_on_the_results": {"notes": ["Relaxed Ba₅(BO₃)₃F: space group Pnma, 72 atoms in the primitive cell, 16.06 Å³ per atom, 5.07 g/cm³", "Neighbours: Ba1 has 1 F at 2.62 Å and 7 O at 2.62 to 2.86 Å [1 more F at 3.46 Å]. Ba2 has 9 O at 2.61 to 3.18 Å. Ba3 has 2 F at 2.67 and 3.45 Å and 6 O at 2.67 to 2.95 Å [1 more O at 3.63 Å]. B1 and B2 have 3 O at 1.38 to 1.40 Å. O1, O2 and O3 have 1 B at 1.38 to 1.40 Å and 5 Ba at 2.62 to 3.02 Å. O4 and O6 have 1 B at 1.39 Å and 4 Ba at 2.68 to 3.18 Å. O5 has 1 B at 1.39 Å and 3 Ba (1 at 2.61, 1 at 2.67 and 1 at 2.68 Å). F has 6 Ba (3 at 2.62 to 2.67 and 3 at 3.45 to 3.46 Å). The shortest Ba–B distance is 3.07 Å and Ba–Ba 3.80 Å.", "Formation energy: −3.065 eV per atom, from bcc Ba (space group Im-3m), α-rhombohedral B (space group R-3m), O₂ molecules and F₂ molecules.", "Magnetism: no moments survive from a start with parallel spins.", "Band gap (rev-vdW-DF2): 4.06 eV, direct, at Γ."]}, "run_times": {"this_calculation": ["The learned potential PET-MAD, first guess at the structure, which DFT may not use (72 atoms): 19 s on 4 vCPUs (AMD EPYC).", "VASP, rev-vdW-DF2 single point, 2 runs (72 atoms): 9.0 min (4 k-points, spin-polarised, light settings) and 16 min (16 k-points) on 32 vCPUs (AMD EPYC).", "The learned potential PET-OMat, finite-difference Hessian to precondition DFT's relaxation (72 atoms): 19 s on 4 vCPUs (AMD EPYC).", "VASP, rev-vdW-DF2 relaxation (72 atoms, 4 k-points, 5 steps): 26 min on 32 vCPUs (AMD EPYC).", "VASP, rev-vdW-DF2 single point with band energies (72 atoms, 12 k-points, bands at 32 k-points): 36 min on 32 vCPUs (AMD EPYC).", "Together these used 47 vCPU-hours."]}}